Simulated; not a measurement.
{"formula": "NbVCrMn", "space_group": "F-43m", "property": "relaxed structure and formation energy", "method": {"name": "r²SCAN", "program": "dft", "known_error": "On magnetic metals in our tests, it missed measured formation enthalpies by 0.08 eV per atom and volumes by 2% on average. Its competing phases and elements may have used any of our builds. Put on one zero, their energies agreed within 0.13 meV per atom in nine of ten, but about one magnetic run in fifty ended in another state."}, "notes": ["A learned potential took the relaxation's first steps, and DFT finished it. No distortion of lower symmetry was looked for, except any that an order of spins or orbitals brings, so the crystal may be unstable against one.", "The hull is built from a list of measured and predicted phases of these elements, in the same method. Most of those were relaxed by a learned potential and then loosely by DFT, which in a few left the potential's cell as it was.", "In our tests the cohesive energies of 22 transition metals missed by 0.4 eV per atom on average, and a compound carries its elements' errors in proportion.", "The states at the Fermi level are averaged over about 0.1 eV.", "Our list of phases has no other structure of this formula, so none was compared.", "r²SCAN puts the magnetic metals Cr, Fe and Co too low in energy beside many of their compounds, so one that has been made can seem unstable, most of all where that element is among its competing phases. In our tests, the formation energies of CoSb, Co₂P, Zr₂Co, HfCo₂, FeGe, FeSi and Cr₃Si lay about 0.1 to 0.2 eV per atom above measured ones, but those of Pt's alloys with Cr or Fe (CrPt₃, FePt, FePt₃ and Fe₃Pt) lay about as far below.", "r²SCAN can give a metal moments that are too large, or that the real one lacks, and can choose the wrong order."], "structure": {"cell": {"a": 6.03}, "sites": [["Nb", "4a", 0, 0, 0], ["V", "4b", 0.5, 0.5, 0.5], ["Cr", "4c", 0.25, 0.25, 0.25], ["Mn", "4d", 0.75, 0.75, 0.75]], "relaxed_in": "r²SCAN", "before_relaxation": {"source": "a calculated one from the Alexandria database", "space_group": "F-43m", "cell": {"a": 5.99}, "sites": [["Nb", "4a", 0, 0, 0], ["V", "4b", 0.5, 0.5, 0.5], ["Cr", "4c", 0.25, 0.25, 0.25], ["Mn", "4d", 0.75, 0.75, 0.75]]}}, "values": {"formation_energy_eV_per_atom": 0.016, "energy_above_hull_meV_per_atom": 127, "cohesive_energy_eV_per_atom": 4.44, "band_gap_eV": 0.0, "states_at_fermi_level_per_eV_per_atom": 0.54, "unenhanced_sommerfeld_coefficient_mJ_per_K2_per_mol_of_atoms": 1.27, "density_g_per_cm3": 7.6, "volume_Å3_per_atom": 13.7, "magnetic_order": "ferrimagnetic", "kind_of_order_is_decided_in_this_method": true, "net_moment_μB_per_formula_unit": 0.71, "dimensions_of_bonding": 3, "is_polar": false, "nearest_neighbours_Å": {"Nb–Cr": 2.61, "Nb–Mn": 2.61, "V–Cr": 2.61}, "neighbours": {"Nb": "4 Mn at 2.61 Å, 4 Cr at 2.61 Å and 6 V at 3.02 Å", "V": "4 Cr at 2.61 Å, 4 Mn at 2.61 Å and 6 Nb at 3.02 Å", "Cr": "4 Nb at 2.61 Å, 4 V at 2.61 Å and 6 Mn at 3.02 Å", "Mn": "4 Nb at 2.61 Å, 4 V at 2.61 Å and 6 Cr at 3.02 Å"}, "lowest_mixture_of_other_formulas": [{"formula": "VMn", "space_group": "Pm-3m", "share_of_atoms": 0.5, "formation_energy_eV_per_atom": -0.224, "structure_is_from": "the Materials Project"}, {"formula": "Cr", "share_of_atoms": 0.25}, {"formula": "Nb", "share_of_atoms": 0.25}], "energy_above_that_mixture_meV_per_atom": 127}, "notes_on_the_results": {"notes": ["The formation energy is relative to bcc Nb, bcc V, antiferromagnetic bcc Cr and antiferromagnetic δ-Mn (lower in r²SCAN than its usual form)."]}, "run_times": {"relaxation_and_ground_state": ["The learned potential PET-OMat, first guess at the structure, which DFT may not use (4 atoms): 7 s on 4 vCPUs (Intel Xeon).", "r²SCAN single point, 4 runs (spin-polarised): from 10 s (4 atoms, 6×6×6 k-mesh) to 59 s (8 atoms, 256 k-points, light settings) on 4 vCPUs (AMD EPYC), summing to 2.3 min.", "r²SCAN relaxation, 2 runs (4 atoms, 9×9×9 k-mesh, spin-polarised): 13 s (6 steps) and 18 s (8 steps) on 4 vCPUs (AMD EPYC).", "r²SCAN relaxation, 2 runs (4 atoms, 16×16×16 k-mesh, spin-polarised, 6 steps): 15 to 20 s each on 16 vCPUs (AMD EPYC).", "r²SCAN single point, 14 runs (light settings): from 5 s (4 atoms, 8×8×8 k-mesh) to 25 s (8 atoms, 256 k-points, spin-polarised) on 4 vCPUs (AMD EPYC), summing to 2.6 min.", "r²SCAN single point with band energies (4 atoms, 16×16×16 k-mesh, bands at 145 k-points, spin-polarised): 17 s on 4 vCPUs (AMD EPYC).", "Together these used 33 vCPU-minutes."]}}